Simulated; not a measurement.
{"formula": "Sc2TeO6", "space_group": "P321", "property": "shifts of the vibrations at Γ with pressure", "method": {"name": "harmonic modes at Γ, from force constants by perturbation theory in r²SCAN, in cells with 2% less and more volume, with the shape and atoms relaxed", "program": "The DFT code, with our own scripts for the modes and their slopes", "known_error": "In our tests on 14 insulators without moments, half of 62 measured slopes, all under 10 cm⁻¹ per GPa, were met within 0.4, and nine in ten within 1.1."}, "notes": ["A Grüneisen parameter is −d ln ν/d ln V, and a slope is that times the frequency over the bulk modulus, both at zero pressure and 0 K.", "In our tests, two codes' Grüneisen parameters differed by up to 0.15 for lines above 170 cm⁻¹, and mostly by up to 0.4 for those from 90 to 150, and none under 90 was compared. For a line near 90 cm⁻¹ that pressure softens fast, they were −5.9 and −4.4.", "Polar modes are taken at their transverse frequencies.", "The values leave out spin–orbit coupling.", "The remaining notes are on the crystal's structure and ground state.", "The gap in r²SCAN is typically 20 to 30% too narrow, by our tests."], "values": {"highest_mode_slope_cm-1_per_GPa": 4.9, "highest_mode_gruneisen_parameter": 1.06, "least_gruneisen_parameter_of_modes_from_50_cm-1": -0.6, "modes": [{"frequency_cm-1": 116, "symmetry": "A2", "allowed_in": "infrared", "gruneisen_parameter": -0.2, "slope_cm-1_per_GPa": -0.1, "kinetic_energy_and_motion": "Te 64%, O 27%"}, {"frequency_cm-1": 123, "symmetry": "E", "allowed_in": "Raman and infrared", "gruneisen_parameter": -0.6, "slope_cm-1_per_GPa": -0.4, "kinetic_energy_and_motion": "Te 45%, Sc 31%, O 24%"}, {"frequency_cm-1": 132, "symmetry": "A1", "allowed_in": "Raman", "gruneisen_parameter": -0.6, "slope_cm-1_per_GPa": -0.5, "kinetic_energy_and_motion": "Te 57%, O 42%"}, {"frequency_cm-1": 142, "symmetry": "E", "allowed_in": "Raman and infrared", "gruneisen_parameter": 0.0, "slope_cm-1_per_GPa": 0.0, "kinetic_energy_and_motion": "Te 52%, Sc 29%, O 19%"}, {"frequency_cm-1": 165, "symmetry": "A2", "allowed_in": "infrared", "gruneisen_parameter": 0.1, "slope_cm-1_per_GPa": 0.1, "kinetic_energy_and_motion": "Sc 51%, O 46%"}, {"frequency_cm-1": 180, "symmetry": "E", "allowed_in": "Raman and infrared", "gruneisen_parameter": 0.8, "slope_cm-1_per_GPa": 0.8, "kinetic_energy_and_motion": "O 66%, Sc 22%"}, {"frequency_cm-1": 180, "symmetry": "A2", "allowed_in": "infrared", "gruneisen_parameter": -0.35, "slope_cm-1_per_GPa": -0.4, "kinetic_energy_and_motion": "Sc 69%, O 23%"}, {"frequency_cm-1": 184, "symmetry": "A1", "allowed_in": "Raman", "gruneisen_parameter": 0.57, "slope_cm-1_per_GPa": 0.6, "kinetic_energy_and_motion": "Sc 76%, O 22%"}, {"frequency_cm-1": 201, "symmetry": "E", "allowed_in": "Raman and infrared", "gruneisen_parameter": 0.07, "slope_cm-1_per_GPa": 0.1, "kinetic_energy_and_motion": "O 53%, Sc 40%"}, {"frequency_cm-1": 223, "symmetry": "A2", "allowed_in": "infrared", "gruneisen_parameter": -0.35, "slope_cm-1_per_GPa": -0.5, "kinetic_energy_and_motion": "Sc 48%, O 47%"}, {"frequency_cm-1": 230, "symmetry": "E", "allowed_in": "Raman and infrared", "gruneisen_parameter": 2.56, "slope_cm-1_per_GPa": 3.5, "kinetic_energy_and_motion": "Sc 72%, O 25%"}, {"frequency_cm-1": 246, "symmetry": "E", "allowed_in": "Raman and infrared", "gruneisen_parameter": 0.39, "slope_cm-1_per_GPa": 0.6, "kinetic_energy_and_motion": "O 67%, Sc 30%"}, {"frequency_cm-1": 254, "symmetry": "E", "allowed_in": "Raman and infrared", "gruneisen_parameter": 0.83, "slope_cm-1_per_GPa": 1.3, "kinetic_energy_and_motion": "O 50%, Sc 49%"}, {"frequency_cm-1": 265, "symmetry": "E", "allowed_in": "Raman and infrared", "gruneisen_parameter": 1.52, "slope_cm-1_per_GPa": 2.4, "kinetic_energy_and_motion": "Sc 85%"}, {"frequency_cm-1": 279, "symmetry": "A1", "allowed_in": "Raman", "gruneisen_parameter": 0.91, "slope_cm-1_per_GPa": 1.5, "kinetic_energy_and_motion": "O 73%, Te 17%"}, {"frequency_cm-1": 289, "symmetry": "E", "allowed_in": "Raman and infrared", "gruneisen_parameter": 1.63, "slope_cm-1_per_GPa": 2.8, "kinetic_energy_and_motion": "O 53%, Sc 39%"}, {"frequency_cm-1": 299, "symmetry": "A2", "allowed_in": "infrared", "gruneisen_parameter": 1.47, "slope_cm-1_per_GPa": 2.6, "kinetic_energy_and_motion": "Sc 59%, O 40%"}, {"frequency_cm-1": 312, "symmetry": "A1", "allowed_in": "Raman", "gruneisen_parameter": 0.85, "slope_cm-1_per_GPa": 1.6, "kinetic_energy_and_motion": "O 52%, Sc 42%"}, {"frequency_cm-1": 313, "symmetry": "E", "allowed_in": "Raman and infrared", "gruneisen_parameter": 1.3, "slope_cm-1_per_GPa": 2.4, "kinetic_energy_and_motion": "O 56%, Sc 36%"}, {"frequency_cm-1": 318, "symmetry": "A2", "allowed_in": "infrared", "gruneisen_parameter": 1.62, "slope_cm-1_per_GPa": 3.1, "kinetic_energy_and_motion": "O 62%, Te 25%"}, {"frequency_cm-1": 322, "symmetry": "E", "allowed_in": "Raman and infrared", "gruneisen_parameter": 1.61, "slope_cm-1_per_GPa": 3.1, "kinetic_energy_and_motion": "O 49%, Sc 48%"}, {"frequency_cm-1": 331, "symmetry": "E", "allowed_in": "Raman and infrared", "gruneisen_parameter": 0.94, "slope_cm-1_per_GPa": 1.9, "kinetic_energy_and_motion": "O 60%, Sc 23%, Te 16%"}, {"frequency_cm-1": 336, "symmetry": "E", "allowed_in": "Raman and infrared", "gruneisen_parameter": 0.35, "slope_cm-1_per_GPa": 0.7, "kinetic_energy_and_motion": "O 54%, Te 26%, Sc 19%"}, {"frequency_cm-1": 343, "symmetry": "A2", "allowed_in": "infrared", "gruneisen_parameter": 1.15, "slope_cm-1_per_GPa": 2.4, "kinetic_energy_and_motion": "O 70%, Sc 18%"}, {"frequency_cm-1": 359, "symmetry": "A1", "allowed_in": "Raman", "gruneisen_parameter": 0.81, "slope_cm-1_per_GPa": 1.7, "kinetic_energy_and_motion": "O 67%, Sc 32%"}, {"frequency_cm-1": 373, "symmetry": "E", "allowed_in": "Raman and infrared", "gruneisen_parameter": 0.49, "slope_cm-1_per_GPa": 1.1, "kinetic_energy_and_motion": "O 88%"}, {"frequency_cm-1": 383, "symmetry": "A2", "allowed_in": "infrared", "gruneisen_parameter": 1.67, "slope_cm-1_per_GPa": 3.8, "kinetic_energy_and_motion": "O 61%, Sc 34%"}, {"frequency_cm-1": 408, "symmetry": "A1", "allowed_in": "Raman", "gruneisen_parameter": 0.73, "slope_cm-1_per_GPa": 1.8, "kinetic_energy_and_motion": "O 73%, Sc 27%"}, {"frequency_cm-1": 417, "symmetry": "A2", "allowed_in": "infrared", "gruneisen_parameter": 2.22, "slope_cm-1_per_GPa": 5.5, "kinetic_energy_and_motion": "O 79%, Sc 20%"}, {"frequency_cm-1": 423, "symmetry": "A1", "allowed_in": "Raman", "gruneisen_parameter": 1.41, "slope_cm-1_per_GPa": 3.6, "kinetic_energy_and_motion": "O 90%"}, {"frequency_cm-1": 426, "symmetry": "E", "allowed_in": "Raman and infrared", "gruneisen_parameter": 1.57, "slope_cm-1_per_GPa": 4.0, "kinetic_energy_and_motion": "O 86%"}, {"frequency_cm-1": 426, "symmetry": "A2", "allowed_in": "infrared", "gruneisen_parameter": 1.03, "slope_cm-1_per_GPa": 2.6, "kinetic_energy_and_motion": "O 58%, Sc 28%"}, {"frequency_cm-1": 444, "symmetry": "E", "allowed_in": "Raman and infrared", "gruneisen_parameter": 1.52, "slope_cm-1_per_GPa": 4.0, "kinetic_energy_and_motion": "O 90%"}, {"frequency_cm-1": 456, "symmetry": "E", "allowed_in": "Raman and infrared", "gruneisen_parameter": 1.4, "slope_cm-1_per_GPa": 3.8, "kinetic_energy_and_motion": "O 84%"}, {"frequency_cm-1": 480, "symmetry": "E", "allowed_in": "Raman and infrared", "gruneisen_parameter": 1.31, "slope_cm-1_per_GPa": 3.7, "kinetic_energy_and_motion": "O 91%"}, {"frequency_cm-1": 507, "symmetry": "A1", "allowed_in": "Raman", "gruneisen_parameter": 1.57, "slope_cm-1_per_GPa": 4.7, "kinetic_energy_and_motion": "O 98%"}, {"frequency_cm-1": 514, "symmetry": "A2", "allowed_in": "infrared", "gruneisen_parameter": 1.19, "slope_cm-1_per_GPa": 3.6, "kinetic_energy_and_motion": "O 83%, Sc 16%"}, {"frequency_cm-1": 532, "symmetry": "E", "allowed_in": "Raman and infrared", "gruneisen_parameter": 1.12, "slope_cm-1_per_GPa": 3.6, "kinetic_energy_and_motion": "O 86%"}, {"frequency_cm-1": 559, "symmetry": "E", "allowed_in": "Raman and infrared", "gruneisen_parameter": 1.12, "slope_cm-1_per_GPa": 3.7, "kinetic_energy_and_motion": "O 92%"}, {"frequency_cm-1": 583, "symmetry": "A1", "allowed_in": "Raman", "gruneisen_parameter": 1.3, "slope_cm-1_per_GPa": 4.5, "kinetic_energy_and_motion": "O 96%"}, {"frequency_cm-1": 587, "symmetry": "E", "allowed_in": "Raman and infrared", "gruneisen_parameter": 1.2, "slope_cm-1_per_GPa": 4.2, "kinetic_energy_and_motion": "O 99%; stretches Te–O"}, {"frequency_cm-1": 614, "symmetry": "A2", "allowed_in": "infrared", "gruneisen_parameter": 1.31, "slope_cm-1_per_GPa": 4.8, "kinetic_energy_and_motion": "O 89%; stretches Te–O"}, {"frequency_cm-1": 616, "symmetry": "E", "allowed_in": "Raman and infrared", "gruneisen_parameter": 1.29, "slope_cm-1_per_GPa": 4.8, "kinetic_energy_and_motion": "O 98%; stretches Te–O"}, {"frequency_cm-1": 627, "symmetry": "A1", "allowed_in": "Raman", "gruneisen_parameter": 1.2, "slope_cm-1_per_GPa": 4.5, "kinetic_energy_and_motion": "O 91%; stretches Te–O"}, {"frequency_cm-1": 645, "symmetry": "A2", "allowed_in": "infrared", "gruneisen_parameter": 1.17, "slope_cm-1_per_GPa": 4.5, "kinetic_energy_and_motion": "O 90%; stretches Te–O"}, {"frequency_cm-1": 653, "symmetry": "E", "allowed_in": "Raman and infrared", "gruneisen_parameter": 1.31, "slope_cm-1_per_GPa": 5.1, "kinetic_energy_and_motion": "O 96%; stretches Te–O"}, {"frequency_cm-1": 668, "symmetry": "E", "allowed_in": "Raman and infrared", "gruneisen_parameter": 1.15, "slope_cm-1_per_GPa": 4.6, "kinetic_energy_and_motion": "O 92%; stretches Te–O"}, {"frequency_cm-1": 720, "symmetry": "E", "allowed_in": "Raman and infrared", "gruneisen_parameter": 1.16, "slope_cm-1_per_GPa": 5.0, "kinetic_energy_and_motion": "O 87%; stretches Te–O"}, {"frequency_cm-1": 726, "symmetry": "A1", "allowed_in": "Raman", "gruneisen_parameter": 1.08, "slope_cm-1_per_GPa": 4.7, "kinetic_energy_and_motion": "O 100%; stretches Te–O"}, {"frequency_cm-1": 733, "symmetry": "E", "allowed_in": "Raman and infrared", "gruneisen_parameter": 1.13, "slope_cm-1_per_GPa": 4.9, "kinetic_energy_and_motion": "O 91%; stretches Te–O"}, {"frequency_cm-1": 739, "symmetry": "A2", "allowed_in": "infrared", "gruneisen_parameter": 1.1, "slope_cm-1_per_GPa": 4.9, "kinetic_energy_and_motion": "O 94%; stretches Te–O"}, {"frequency_cm-1": 780, "symmetry": "A1", "allowed_in": "Raman", "gruneisen_parameter": 1.06, "slope_cm-1_per_GPa": 4.9, "kinetic_energy_and_motion": "O 96%; stretches Te–O"}], "bulk_modulus_GPa": 168, "percent_change_of_axes_for_1_percent_of_volume": {"a": 0.3, "c": 0.4}}, "structure": {"cell": {"a": 8.762, "c": 4.81}, "sites": [["Sc", "3e", 0.3708, 0, 0], ["Sc", "3f", 0.7064, 0, 0.5], ["Te", "1a", 0, 0, 0], ["Te", "2d", "1/3", "2/3", 0.4972], ["O", "6g", 0.0904, 0.2098, 0.2192], ["O", "6g", 0.1244, 0.5806, 0.2735], ["O", "6g", 0.2226, 0.4562, 0.7206]], "relaxed_in": "r²SCAN", "starting_structure": "a calculated one from the Materials Project"}, "ground_state": {"method": "r²SCAN", "program": "dft", "energy_above_hull_meV_per_atom": 0, "magnetic_order": "none"}, "notes_on_the_results": {"notes": ["A separate calculation of its harmonic spectrum, by frozen waves, found no imaginary mode at its own wavevectors."]}, "run_times": {"this_property": ["r²SCAN relaxation in a fixed cell, 5 runs (27 atoms, 180 k-points): from 22 s (3 steps) to 44 s (5 steps) on 16 vCPUs (AMD EPYC), summing to 2.8 min.", "r²SCAN DFPT Γ-point phonons with their ground state, 3 runs (27 atoms, 36 k-points): 58 to 79 s each on 16 vCPUs (AMD EPYC), summing to 3.3 min.", "Together these used 97 vCPU-minutes."]}}